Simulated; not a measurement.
{"material": "amorphous As₃₃Ga₁₂Se₅₅", "nominal_atomic_percent": {"As": 33.0, "Ga": 12.0, "Se": 55.0}, "how_its_cells_were_made": "A learned potential (a NEP) cooled 6 melts of about 100 atoms (starting temperature 1200 K) at 0.7 K/ps, under 0.3 GPa, and another, PET-MAD, annealed them. VASP, in r²SCAN+rVV10 without spin, then relaxed each glass's atoms and volume at 0 K. The melts were cooled under a load, which was chosen to bring six trial glasses near their measured densities. So fast a quench leaves more disorder than a real glass has, and the composition may really crystallise or unmix.", "cells": 6, "density": {"method": "The volume that VASP's r²SCAN+rVV10 gave after the learned potential's quench.", "known_error": "It was about 4% under the measured density in 32 chalcogenide glasses and films.", "g_per_cm3": 4.52}, "thermal_conductivity": {"method": "Calculated by the harmonic theory of Allen and Feldman, in r²SCAN+rVV10 without spin, by our plane-wave PAW DFT code. That relaxed each cell's atoms again at its volume, to 0.003 eV/Å, and found its force constants by perturbation theory, at 420 eV and Γ. They were interpolated to 4×4×4 wavevectors, with the long-ranged forces of the Born charges. Those forces are left out in cells 1 and 2, where the filled and empty levels at that k-point, which may be a defect's, lie within 0.5 eV, and the levels there are smeared by 0.05 eV. A mode's diffusivity sums its couplings to the others by the heat flux, and we gave that sum's delta function a Gaussian's standard deviation of 0.39 to 0.43 meV, which is four spacings of the lower half of the modes. The modes have Bose–Einstein statistics, and the structure is frozen at every temperature. Anharmonicity, the long free paths of sound waves, any electrons' heat and a film's interfaces are left out.", "known_error": "It usually reads low, and it failed its check on changes. For about 35 chalcogenide glasses and films at room temperature, it gave a median of about 0.75 of the measured value, and 0.6 to 1.15 for eight in ten. Most bulk selenides read about 0.7, as did Ge₂Sb₂Te₅, the best-measured film, while one laboratory's films and two Te-rich glasses mostly read high. It followed the changes among bulk Ge–Ga–Se glasses, but among like tellurides it did worse than assuming none. Other temperatures are unchecked, and many such glasses soften or crystallise below 600 K.", "numerical_tests": "In tests on about ten chalcogenide cells, another k-point moved the value at 300 K by up to 4%, and the recommended 500 eV by about 1% at most. Leaving out the Born charges' forces lowered it by 2 to 6%. VASP's force constants, with our own sum, gave 7% more in one cell. Twice the atoms moved GeSe₂'s by −1 ± 3%.", "cautions": ["Some of these results are doubtful; see the notes after them."], "at_300_k_w_per_m_k": 0.163, "its_standard_error_over_the_cells": 0.004, "by_cell_at_300_k_w_per_m_k": {"1": 0.18, "2": 0.158, "3": 0.166, "4": 0.165, "5": 0.155, "6": 0.155}, "thermal_diffusivity_at_300_k_mm2_per_s": 0.117, "by_temperature_w_per_m_k": {"100 K": 0.145, "150 K": 0.155, "200 K": 0.16, "250 K": 0.162, "300 K": 0.163, "400 K": 0.165, "500 K": 0.165, "600 K": 0.166}, "notes_on_the_results": {"cautions": ["In cell 1, some interpolated modes away from Γ are imaginary, and are left out."]}}, "minimum_thermal_conductivity": {"method": "Cahill and Pohl's formula, for comparison, with the speeds of sound from Voigt's averages of VASP's r²SCAN+rVV10 elastic constants. For those a learned potential proposed how the ions follow a strain.", "known_error": "It reads high. For about 35 chalcogenides, the value at 300 K was a median 1.3 times the measured one, and 1.1 to 2.1 for eight in ten. Such cells' Young's moduli average about 14% under the measured ones, so the speeds are probably a little low.", "longitudinal_and_transverse_speeds_km_per_s": [2.39, 1.32], "at_300_k_w_per_m_k": 0.3, "at_high_temperature_w_per_m_k": 0.3}, "thermodynamics": {"method": "Our harmonic sums over the same r²SCAN+rVV10 modes of our DFT code, at constant volume.", "known_error": "They weren't checked against measurements. They leave out anharmonicity, expansion, the glass transition and the configurational entropy.", "heat_capacity_j_per_g_k": {"100 K": 0.225, "150 K": 0.269, "200 K": 0.291, "250 K": 0.303, "300 K": 0.309, "400 K": 0.316, "500 K": 0.32, "600 K": 0.322}, "vibrational_entropy_at_300_k_j_per_k_and_mole_of_atoms": 40.5, "zero_point_energy_mev_per_atom": 26.9}, "vibrations": {"method": "Our sums over the same harmonic r²SCAN+rVV10 modes and Allen–Feldman diffusivities of our DFT code, with the cells pooled. A participation ratio is 1 where all atoms share a mode's energy equally.", "known_error": "They weren't checked against measurements. In four cells of various glasses, VASP's wavenumbers agreed within about 5 cm⁻¹ (root mean square). So small a cell describes the lowest band poorly, and overstates a localised mode's participation ratio.", "columns": ["per cent of the modes", "their mean diffusivity in mm²/s", "per cent of the conductivity at 300 K", "their mean participation ratio at Γ", "per cent of the infrared intensity at Γ, by the Born charges of cells 3, 4, 5 and 6"], "by_wavenumber_per_cm": {"0 to 20": [2.1, 0.497, 9.5, 0.34, 0.1], "20 to 40": [7.7, 0.302, 20.9, 0.47, 1.5], "40 to 60": [10.1, 0.224, 20.4, 0.47, 1.9], "60 to 80": [10.8, 0.172, 16.6, 0.47, 3.0], "80 to 100": [10.0, 0.127, 11.3, 0.45, 4.0], "100 to 120": [8.0, 0.095, 6.7, 0.39, 3.1], "120 to 140": [5.6, 0.057, 2.8, 0.3, 3.5], "140 to 160": [2.9, 0.021, 0.5, 0.13, 3.5], "160 to 180": [3.1, 0.021, 0.5, 0.11, 4.4], "180 to 200": [4.1, 0.022, 0.8, 0.12, 10.3], "200 to 220": [6.7, 0.03, 1.7, 0.19, 14.7], "220 to 240": [9.0, 0.043, 3.2, 0.24, 22.8], "240 to 260": [9.4, 0.037, 2.8, 0.24, 12.0], "260 to 280": [7.6, 0.035, 2.1, 0.2, 9.2], "280 to 300": [2.7, 0.015, 0.3, 0.08, 5.4], "300 to 320": [0.2, 0.002, 0.0, 0.04, 0.5]}}, "dielectric_response": {"method": "Perturbation theory in r²SCAN+rVV10 by our DFT code, on one shifted k-point, with the ions' part from the harmonic modes at Γ. One soft mode can dominate that part in a cell, so these are medians over cells 3, 4, 5 and 6.", "known_error": "These weren't checked against measurements, and defect levels in a quenched cell's gap can inflate them. In 99 chalcogenide cells the electronic constant was a median 6% above that of a method in VASP, and the static one 9%. In cell 5, the program warned that the k-points may be too few for this response.", "electronic_dielectric_constant": 8.4, "static_dielectric_constant": 13.5, "mean_born_charges_e": {"As": 1.43, "Ga": 2.5, "Se": -1.4}}, "run_times": ["r²SCAN+rVV10 relaxation, perturbation theory and Allen–Feldman sums in our DFT code, 2 runs (98 to 102 atoms): 3,040 to 3,581 s each on 16 vCPUs (AMD EPYC).", "r²SCAN+rVV10 relaxation, perturbation theory with a field and Allen–Feldman sums in our DFT code, 4 runs (98 to 102 atoms): 3,064 to 4,506 s each on 16 vCPUs (AMD EPYC)."]}